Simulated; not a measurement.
{"material": "amorphous Si₇₈La₁₆B₆ oxynitride with 44% N", "family": "silicate glasses and oxynitrides", "design": {"base": "Si", "second": "B", "second_percent": 6, "third": "La", "third_percent": 16, "fourth": null, "fourth_percent": 0, "nitrogen": 44}, "nominal_atomic_percent": {"B": 2.35, "La": 6.28, "N": 26.74, "O": 34.03, "Si": 30.6}, "method": "One cell of this glass, which learned potentials quenched from the melt and DFT then relaxed. One cell's values scatter about the glass's. Springs kept the hot anions from pairing. So fast a quench leaves more disorder than a real glass has, and the composition may really crystallise or unmix. VASP then calculated the cells in r²SCAN+rVV10 at one k-point, without spin. A learned potential proposes how the ions follow a strain or a field, and directions in which it slides are pinned. That can leave one cell's modulus a fifth too high. The moduli are Voigt's averages, an upper bound. Neighbours are counted within 1.32 times the cation's usual distance to its three nearest anions, and their means are over the cations. The mean bond length averages each kind of bond's median. The formation energy is from the elements' crystals and molecules, with no correction. The electrons' responses are plain r²SCAN's. The spectrum is of independent electrons on a finer mesh, with the empty bands raised by HSE06's shift. Tauc's line is fitted where α is 30,000 to 200,000 per cm, and no gap is given where it ends well below the cells' lowest transitions. The index is at 633 nm, from ε∞ in a finite field, with that spectrum's dispersion.", "check_against_measurements": {"summary": "Against measurements on dense films and bulk glasses of oxides and oxynitrides, this method's mean error, and its root-mean-square error in a change, were: density 1% low and 5% (45 cases); Young's modulus 18% low and 21% (29 cases); index 1% high and 3% (34 cases); dielectric constant κ 3% low and 37% (76 cases); Tauc gap 13% low and 23% (31 cases, and 1 with no value). Over amorphous materials of all sorts, they were 1% high and 2% for 50 bond lengths, and 1% high and 13% for 53 coordination numbers. No formation energy or thermal conductivity was compared.", "properties": {"density": {"bar": "met", "least_change_taken_as_resolved": "12%"}, "Young's modulus": {"bar": "missed, with an error in a change of 21% (23% among films), against a bar of 11% and 64% for predicting no change", "least_change_taken_as_resolved": "26%"}, "refractive index": {"bar": "missed, with an error in a change of 4.1% among films, against a bar of 3.5% and 19% for predicting no change", "least_change_taken_as_resolved": "7%"}, "dielectric constant κ": {"bar": "missed, with an error in a change of 37% (45% among films), against a bar of 15% and 90% for predicting no change", "least_change_taken_as_resolved": "45%"}, "Tauc gap": {"bar": "missed, with an error in a change of 23%, against a bar of 9% and 39% for predicting no change", "least_change_taken_as_resolved": "26%"}, "mean bond length": {"bar": "missed, with an error in a change of 2.7% among films, against a bar of 2% and 22% for predicting no change", "least_change_taken_as_resolved": "4%"}, "mean coordination number": {"bar": "missed, with an error in a change of 13% (15% among films), against a bar of 10% and 69% for predicting no change", "least_change_taken_as_resolved": "17%"}}}, "atoms_in_the_cell": {"B": 2, "La": 6, "N": 26, "O": 33, "Si": 30}, "density_g_per_cm3": 3.482, "youngs_modulus_gpa": 123.671, "mean_coordination": 4.368, "mean_bond_length_angstrom": 1.887, "formation_energy_ev_per_atom": -2.173, "static_dielectric_constant": 9.317, "refractive_index": 1.844, "tauc_gap_ev": 4.717, "bulk_modulus_gpa": 83.449, "shear_modulus_gpa": 49.35, "electronic_dielectric_constant": 3.325, "hse06_gap_between_levels_at_gamma_ev": 4.329, "failures": [], "structure_from_the_learned_potential": {"cubic_cell_side_angstrom": 10.704, "positions_angstrom": {"B": [[1.741, 6.686, 8.457], [6.638, 2.797, 0.17]], "La": [[10.524, 3.019, 2.969], [0.958, 5.243, 5.742], [6.934, 6.669, 5.793], [0.494, 10.027, 0.64], [10.468, 6.63, 10.388], [4.008, 4.351, 9.441]], "N": [[8.494, 10.073, 4.605], [9.783, 8.707, 9.318], [0.615, 7.047, 7.72], [6.416, 2.693, 1.604], [9.006, 5.308, 1.469], [7.464, 7.013, 10.587], [6.85, 1.448, 5.541], [10.306, 1.62, 7.635], [10.58, 4.36, 7.558], [6.59, 5.688, 8.132], [9.378, 0.621, 10.2], [7.988, 7.22, 3.69], [1.763, 5.478, 9.306], [7.84, 10.199, 7.845], [4.781, 6.586, 10.268], [6.948, 4.031, 10.225], [5.733, 8.336, 1.451], [5.589, 8.241, 8.557], [1.31, 0.818, 9.786], [6.295, 0.349, 3.385], [4.794, 3.94, 3.421], [6.314, 9.415, 6.001], [8.838, 7.996, 6.589], [10.509, 8.696, 3.679], [8.036, 3.393, 7.333], [10.382, 5.818, 3.677]], "O": [[5.895, 4.124, 5.797], [8.858, 5.173, 9.51], [2.057, 3.508, 2.987], [5.324, 0.215, 0.91], [1.978, 9.739, 4.422], [8.505, 8.996, 1.845], [0.017, 3.154, 9.95], [0.835, 7.477, 1.574], [2.176, 0.78, 7.233], [4.179, 0.198, 4.926], [3.704, 3.871, 0.869], [2.895, 7.53, 8.472], [0.198, 9.679, 7.071], [3.909, 6.605, 2.27], [3.853, 1.686, 9.418], [7.578, 4.607, 3.586], [3.12, 4.165, 5.793], [5.164, 0.029, 8.165], [6.43, 1.727, 10.008], [3.438, 9.802, 2.303], [8.664, 1.841, 3.231], [4.228, 8.428, 4.249], [2.149, 3.094, 8.466], [3.666, 9.111, 10.513], [0.465, 0.476, 2.656], [7.352, 9.621, 10.332], [10.065, 3.295, 5.301], [5.519, 2.578, 7.716], [0.277, 0.664, 5.195], [2.035, 6.926, 4.004], [4.54, 6.109, 4.871], [6.184, 5.467, 1.623], [3.991, 1.717, 2.445]], "Si": [[4.1, 7.968, 9.424], [8.752, 5.809, 3.083], [4.547, 9.545, 1.138], [5.784, 0.12, 5.057], [8.798, 8.696, 3.497], [0.857, 4.074, 8.841], [5.349, 1.439, 8.87], [6.631, 2.821, 6.516], [5.528, 1.265, 2.144], [7.797, 0.887, 4.093], [6.219, 9.605, 7.739], [2.377, 1.468, 8.709], [10.496, 1.564, 9.411], [3.648, 6.996, 3.82], [4.464, 4.429, 5.021], [6.3, 4.124, 2.637], [9.735, 3.088, 6.884], [3.511, 3.292, 2.371], [6.31, 6.864, 9.286], [0.576, 7.199, 3.164], [5.16, 6.712, 1.251], [3.465, 9.82, 3.945], [7.322, 8.523, 0.796], [0.598, 0.498, 6.788], [8.137, 9.499, 6.234], [8.657, 10.033, 9.392], [0.509, 10.266, 3.994], [10.207, 8.299, 7.653], [7.872, 5.339, 0.272], [7.651, 4.462, 8.634]]}}, "structure_relaxed_by_dft": {"cubic_cell_side_angstrom": 10.729, "positions_angstrom": {"B": [[1.749, 6.697, 8.488], [6.651, 2.807, 0.169]], "La": [[10.549, 3.025, 2.982], [0.982, 5.253, 5.73], [6.985, 6.636, 5.802], [0.468, 10.061, 0.666], [10.491, 6.666, 10.389], [4.009, 4.344, 9.517]], "N": [[8.517, 10.098, 4.617], [9.812, 8.752, 9.343], [0.607, 7.069, 7.779], [6.423, 2.706, 1.606], [9.035, 5.308, 1.473], [7.494, 7.022, 10.613], [6.864, 1.453, 5.552], [10.318, 1.629, 7.644], [10.633, 4.366, 7.552], [6.609, 5.704, 8.151], [9.381, 0.638, 10.222], [8.019, 7.244, 3.702], [1.77, 5.483, 9.327], [7.856, 10.214, 7.866], [4.808, 6.606, 10.295], [6.972, 4.039, 10.249], [5.756, 8.346, 1.459], [5.604, 8.26, 8.578], [1.288, 0.831, 9.81], [6.314, 0.351, 3.393], [4.806, 3.94, 3.435], [6.344, 9.432, 6.014], [8.862, 8.009, 6.62], [10.538, 8.727, 3.677], [8.058, 3.426, 7.325], [10.41, 5.843, 3.674]], "O": [[5.908, 4.136, 5.809], [8.886, 5.181, 9.514], [2.065, 3.509, 3.034], [5.341, 0.216, 0.911], [1.984, 9.78, 4.424], [8.528, 9.013, 1.849], [0.002, 3.166, 9.949], [0.832, 7.509, 1.569], [2.166, 0.78, 7.26], [4.199, 0.199, 4.95], [3.691, 3.869, 0.897], [2.897, 7.549, 8.523], [0.193, 9.701, 7.074], [3.916, 6.63, 2.276], [3.857, 1.675, 9.434], [7.588, 4.643, 3.598], [3.132, 4.175, 5.811], [5.181, 0.029, 8.173], [6.424, 1.74, 10.028], [3.467, 9.82, 2.32], [8.679, 1.846, 3.232], [4.231, 8.449, 4.279], [2.159, 3.097, 8.502], [3.687, 9.122, 10.552], [0.462, 0.493, 2.667], [7.373, 9.634, 10.357], [10.082, 3.313, 5.301], [5.539, 2.581, 7.73], [0.276, 0.669, 5.206], [2.038, 6.952, 3.999], [4.542, 6.118, 4.875], [6.186, 5.475, 1.63], [4.003, 1.711, 2.453]], "Si": [[4.12, 7.983, 9.452], [8.774, 5.833, 3.081], [4.577, 9.563, 1.151], [5.807, 0.108, 5.067], [8.821, 8.726, 3.509], [0.864, 4.086, 8.853], [5.354, 1.439, 8.883], [6.65, 2.828, 6.524], [5.55, 1.267, 2.148], [7.817, 0.887, 4.099], [6.232, 9.623, 7.749], [2.373, 1.466, 8.74], [10.504, 1.571, 9.424], [3.658, 7.02, 3.827], [4.476, 4.439, 5.029], [6.311, 4.135, 2.645], [9.762, 3.107, 6.891], [3.518, 3.286, 2.404], [6.336, 6.883, 9.307], [0.575, 7.227, 3.162], [5.173, 6.725, 1.257], [3.478, 9.85, 3.966], [7.343, 8.531, 0.796], [0.588, 0.502, 6.804], [8.159, 9.514, 6.251], [8.671, 10.065, 9.416], [0.51, 10.297, 4.005], [10.234, 8.329, 7.684], [7.915, 5.342, 0.258], [7.667, 4.471, 8.648]]}}, "run_times": ["melt and quench on the learned potential PET-MAD-S 1.6, 6 runs (97 to 102 atoms): 4,440 to 7,670 s each on 4 vCPUs (AMD EPYC, Intel Xeon).", "r²SCAN+rVV10 relaxation in VASP, 6 runs (97 to 102 atoms): 271 to 3,839 s each on 16 vCPUs (AMD EPYC, Intel Xeon).", "r²SCAN response to a field in VASP, 3 runs (97 to 102 atoms): 876 to 1,918 s each on 16 vCPUs (AMD EPYC, Intel Xeon).", "r²SCAN+rVV10 force constants in VASP, 3 runs (97 to 102 atoms): 470 to 972 s each on 16 vCPUs (Intel Xeon).", "r²SCAN+rVV10 elastic constants in VASP, 6 runs (97 to 102 atoms): 795 to 2,296 s each on 16 vCPUs (AMD EPYC, Intel Xeon).", "HSE06 levels in VASP, 4 runs (97 to 102 atoms): 176 to 962 s each on 16 vCPUs (AMD EPYC, Intel Xeon).", "r²SCAN optical spectrum in VASP, 4 runs (97 to 102 atoms): 510 to 892 s each on 16 vCPUs (AMD EPYC, Intel Xeon).", "r²SCAN response to a field in VASP, with no result: 133 s on 16 vCPUs (AMD EPYC)."]}